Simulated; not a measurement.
{"formula": "Ag3BiSe4", "space_group": "I-42m", "property": "phonon-limited electrical resistivity", "method": {"name": "Harmonic phonons and their coupling to the electrons by linear response in r²SCAN, without spin–orbit coupling, and then the Boltzmann equation, whose result our own script scales to the converged plasma energy", "program": "dft", "known_error": "In our tests it gave 0.35 to 1.6 times the measured resistivities of 37 compounds, and typically 0.85 times."}, "notes": ["The mesh of phonons stands for a supercell 12 Å wide. The electrons' smearing of 0.4 eV, with which the phonons were calculated, can hide a weak charge-density wave. For the sums over the Fermi surface, the phonons and their coupling were interpolated onto a much denser mesh.", "The resistivity that is given without an axis is the inverse of the conductivity's mean over directions, the mean free path is a mean too, and the plasma energy a root mean square.", "Spin–orbit coupling is left out, which may matter with Bi.", "In our tests on 20 superconductors, λ in r²SCAN was typically 1.5 times the value inferred from experiment."], "caution": "Some of these results are doubtful; see the notes after them.", "values": {"resistivity_300K_microohm_cm": 140, "resistivity_by_axis_300K_microohm_cm": {"a": 120, "c": 180}, "resistivity_rise_300K_percent_per_K": 0.34, "resistivity_77K_microohm_cm": 30, "resistivity_of_8nm_wire_along_best_of_three_axes_300K_microohm_cm": 160, "current_weighted_mean_free_path_300K_nm": 2.9, "drude_lifetime_300K_fs": 8.1, "electronic_thermal_conductivity_by_wiedemann_franz_300K_W_per_m_K": 5.4, "plasma_energy_eV": 2.1, "plasma_energy_by_axis_eV": {"a": 2.2, "c": 1.8}, "root_mean_square_fermi_speed_1e6_m_per_s": 0.33, "states_of_both_spins_at_fermi_level_per_eV_per_atom": 0.45, "electron_phonon_coupling_lambda": 0.55, "transport_electron_phonon_coupling": 0.53, "phonon_energy_below_which_half_of_the_transport_coupling_lies_meV": 4.5, "phonon_energy_below_which_half_of_the_resistivity_at_77K_lies_meV": 4.2}, "structure": {"cell": {"a": 6.072, "c": 12.057}, "sites": [["Ag", "2a", 0, 0, 0], ["Ag", "4d", 0, 0.5, 0.25], ["Bi", "2b", 0, 0, 0.5], ["Se", "8i", 0.2429, 0.2429, 0.1294]], "relaxed_in": "r²SCAN+rVV10", "starting_structure": "a calculated one from the Alexandria database"}, "ground_state": {"method": "r²SCAN+rVV10", "program": "dft", "energy_above_hull_meV_per_atom": 148, "magnetic_order": "none"}, "notes_on_the_results": {"notes": ["The values aren't for the structure given, but for the one to which it relaxes again in r²SCAN without dispersion forces, where its volume is 1.9% larger.", "In μΩ cm, the resistivity is 1207 times the transport coupling, λ_tr, over the square of the plasma energy in eV, times 0.99 for how fully 300 K excites the phonons, and times 0.96 for the rest: the current favours the states that scatter least, and the bands change within kT of the Fermi level. The rise with temperature and the value at 77 K are by Ziman's formula, which at 77 K lay 10 to 80% above the full Boltzmann equation in our tests.", "The mean free path is so short that a real crystal's resistivity would begin to saturate, below the value given. The wire is a square one along a, the best of three directions at right angles, whose walls scatter every electron diffusely. Wires in other directions may differ: in our two tests on cubic metals, they gave up to 7% more in NiAl, and about twice as much in ReO₃.", "The mean free path isn't scaled to the converged plasma energy, and its convergence with the mesh for the Fermi surface wasn't checked. With an eighth of the points on the mesh for the Fermi surface, the resistivity comes out within 1%, and the wire's differs by 1%. The full mesh's density of states is within 3% of the converged one. The phonons' own mesh wasn't refined. The phonons were calculated directly at none of the wavevectors that would double the primitive cell, so an instability there could be missed.", "The remaining notes are on the crystal's structure and ground state.", "Another structure of this formula, one from Alexandria in space group C2/m, lies 121 meV per atom below the crystal."]}, "run_times": {"this_property": ["r²SCAN single point, 2 runs (8 atoms): 12 s (75 k-points) and 22 s (392 k-points) on 4 vCPUs (Intel Xeon).", "r²SCAN relaxation (8 atoms, 200 k-points, 5 steps): 39 s on 4 vCPUs (Intel Xeon).", "r²SCAN DFPT electron–phonon coupling with its ground state, Boltzmann resistivity and Eliashberg equations (8 atoms, 243 k-points, 9-point q-mesh, 4,608-point fine k- and q-mesh): 21 min on 60 vCPUs (Intel Xeon).", "Together these used 21 vCPU-hours."]}}